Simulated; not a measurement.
{"formula": "BaNi3Sb2", "space_group": "C2/m", "property": "optical response and colour of a metal", "method": {"name": "r²SCAN", "program": "dft", "known_error": "In our tests on 21 metals, its reflectance near 633 nm missed the measured one by 4 percentage points in the median, but by 19 to 28 in copper, TiN and AuAl₂, and in an earlier test by 38 in VN."}, "notes": ["The spectrum is that of independent particles, without local fields or spin–orbit coupling. The free electrons' damping isn't calculated, but taken as 0.1 eV. The transitions between bands are smeared by 0.1 eV, and their lifetimes, which would smooth peaks and dips, are left out.", "A reflectance is a flat surface's at normal incidence, and the colour is that of its mirror reflection in daylight. They and ε are means over polarisations. The film is free-standing and has that mean ε, and the sunlight is AM1.5G. The sphere is far smaller than the wavelength, and a value for a range is a mean over photon energy.", "The lowest plasmon is taken as the first energy at which ε₁ rises through zero with an ε₂ under 2, or under 5 if that zero is sharp. The strongest peak of energy loss can lie far higher. Over 8 eV ε₁ often grazes zero, so the plasmon can be many eV wide, and another zero could have counted. Its energy hasn't been tested against measurement."], "structure": {"cell": {"a": 16.492, "b": 4.251, "c": 7.881, "beta": 113.98}, "sites": [["Ba", "4i", 0.1488, 0, 0.0724], ["Ni", "4i", 0.0259, 0, 0.3857], ["Ni", "4i", 0.3053, 0, 0.5351], ["Ni", "4i", 0.4177, 0, 0.3893], ["Sb", "4i", 0.1798, 0, 0.6423], ["Sb", "4i", 0.4709, 0, 0.7629]], "relaxed_in": "r²SCAN", "starting_structure": "a calculated one from the Alexandria database"}, "values": {"unscreened_plasma_energy_of_free_electrons_eV": 2.89, "least_unscreened_plasma_energy_over_polarisations_eV": 1.33, "polarisation_of_plasmon_and_onset": "in the direction in which the crystal conducts best", "lowest_plasmon_eV": 12.68, "interband_onset_eV": null, "reflectance_percent": {"450 nm": 35, "550 nm": 39, "633 nm": 44, "650 nm": 44}, "permittivity_at_633_nm": {"ε1": 0.55, "ε2": 11}, "interband_ε2": {"0.5 eV": 56, "0.75 eV": 38, "1 eV": 24, "1.25 eV": 16, "1.5 eV": 12, "2 eV": 11, "3 eV": 7.8, "5 eV": 7.4}, "colour_CIELAB": {"L*": 69, "a*": 3, "b*": 6, "C*": 6}, "sunlight_absorbed_by_an_opaque_piece_percent": 50, "daylight_through_a_10_nm_film_percent": 42, "width_of_hyperbolic_range_eV": 0.0, "absorption_of_a_small_sphere_in_water_um2_per_um3": {"400 to 700 nm": 22, "700 to 1350 nm": 9.0}, "mean_interband_ε2_from_800_to_2500_nm": 27}, "ground_state": {"method": "r²SCAN", "program": "dft", "energy_above_hull_meV_per_atom": 63, "magnetic_order": "none"}, "notes_on_the_results": {"notes": ["The free electrons' plasma energy is 2.89 eV (4.4 along b, 1.9 nearly perpendicular to the bc plane and 1.3 at 9° from c). The plasmon is given for light polarised in the direction in which the crystal conducts best. That polarisation's ε₁ first rises through zero at 2.75 eV, but with an ε₂ of 7.5 that is too damped to count as a plasmon. The lowest zero that is sharp, or has little loss, is the plasmon at 12.68 eV.", "For light polarised in the direction in which the crystal conducts best, the ε₂ of the transitions between bands is already over 1 at 0.3 eV, the lowest energy that is looked at, so no onset is given. A clear window, in which it stays under 1 just above the plasmon, is looked for only where the plasmon lies under 5 eV.", "At 633 nm, by axis, ε is −1.7 + 9.8i along b, 0.62 + 13i at 23° from a and 2.8 + 11i at 47° from c. Depending on the polarisation, the reflectance runs from 38 to 46%, a contrast of 8 points.", "The absorption of a small sphere of it in water has no strong, clear peak between 0.5 and 5 eV, but rises to 51 μm² per μm³ by 5 eV. The sphere's plasmon needs ε₁ near −3.5 and a small ε₂.", "From 1.21 eV to 2.75 eV, ε₁ is negative for one polarisation and positive for another, and that is the widest of several such stretches. But to count as hyperbolic it has to be larger in size than ε₂ in both, and no such range is 0.05 eV wide. Within that stretch it comes nearest at 1.72 eV, where ε is −4.4 + 10i along b and 3.2 + 13i nearly perpendicular to the bc plane."]}, "run_times": {"this_property": ["r²SCAN single point with independent-particle optics (12 atoms, 240 k-points, 60-point k-mesh for the optics, 209 bands, k·p interpolation between the k-points): 56 s on 16 vCPUs (AMD EPYC)."]}}